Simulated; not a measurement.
{"formula": "Li2CN2", "space_group": "I4/mmm", "property": "point defect", "of": {"defect": "interstitial N"}, "method": {"name": "r²SCAN supercell at one k-point, searched from several starting structures in PBEsol, corrected for its size, and set against HSE06's band edges", "program": "VASP 6.6.1, with our DFT code for the band edges and the permittivity, and pydefect 0.10.1 for the correction"}, "notes": ["Charges from +1 to −3 were calculated, in a supercell of 80 atoms whose images lie 10.3 Å apart. There, at one mean-value k-point, away from Γ, VASP relaxed 17 defect structures with PBEsol, and then, with r²SCAN, the best at each charge that the defect held. A relaxation stops, often at its first step in the second functional, once it is predicted to gain under 4 meV more in the first or 8 meV in the second, and that gain is counted. One that runs out of steps may have up to 50 meV left. The size correction (after Kumagai and Oba) uses a static permittivity of 4.0 to 7.0 by axis.", "N₂ is taken as no richer than at 1000 K and 1 bar, and all else is at 0 K.", "The remaining notes are on the crystal's structure and ground state.", "The gap in r²SCAN is typically 20 to 30% too narrow, by our tests."], "caution": "Some of these results are doubtful; see the notes after them.", "values": {"host_band_gap_eV": 4.89, "stable_charges": [1, 0, -1, -2], "transition_levels": [{"charges": "+1/0", "above_valence_band_eV": 2.61, "below_conduction_band_eV": 2.28}, {"charges": "0/-1", "above_valence_band_eV": 3.47, "below_conduction_band_eV": 1.42}, {"charges": "-1/-2", "above_valence_band_eV": 4.0, "below_conduction_band_eV": 0.89}], "formation_energy_with_fermi_level_at_valence_band_top_eV": {"+1": 2.34, "0": 4.95, "-1": 8.42, "-2": 12.42, "-3": 17.85}, "formation_energy_with_fermi_level_in_mid_gap_eV": 4.78, "growth_for_these_energies": {"favours_the_defect": "most", "chemical_potentials_from_elements_at_0_K_eV": {"N": -1.03}, "in_equilibrium_with": ["N₂ gas at 1000 K and 1 bar"]}, "opposite_growth": {"chemical_potentials_from_elements_at_0_K_eV": {"N": -1.79}, "in_equilibrium_with": ["elemental Li", "solid Li₄C₃ from OQMD"], "adds_to_formation_energy_eV": 0.77}, "unpaired_electrons": {"+1": 0, "0": 1, "-1": 0, "-2": 1}, "capture_of_a_carrier": {"charge_before": 0, "captures": "hole", "zero_phonon_line_eV": 2.61, "relaxation_energy_eV": 0.92, "mean_phonon_energy_meV": 137, "huang_rhys_factor": 6.7, "classical_barrier_to_nonradiative_capture_eV": 0.78, "emission_peak_if_radiative_eV": 1.69, "emission_width_at_300_K_eV": 0.84}}, "structure": {"cell": {"a": 3.656, "c": 8.705}, "sites": [["Li", "4d", 0, 0.5, 0.25], ["C", "2a", 0, 0, 0], ["N", "4e", 0, 0, 0.141]], "relaxed_in": "r²SCAN", "starting_structure": "a measured one from the Crystallography Open Database"}, "ground_state": {"method": "r²SCAN", "program": "our DFT code", "energy_above_hull_meV_per_atom": 0, "magnetic_order": "none"}, "notes_on_the_results": {"notes": ["Aligned by the mean electrostatic potential, HSE06's valence-band top lies 0.53 eV below r²SCAN's, and its conduction-band bottom 0.29 eV above r²SCAN's, whose gap is 4.07 eV with the supercell's settings. Unless it is said below, a deep level stays put while those edges move, so its depth changes by that edge's shift.", "At a charge of −2, with one unpaired electron and 87% of the atoms' spin on one N, it has 4 Li at 1.97 Å, and 4 Li atoms have moved 0.8 to 1.0 Å towards it. At a charge of −1, it has 1 C at 1.21 Å and 1 N at 1.39 Å. At a charge of 0, with one unpaired electron and 73% of the atoms' spin on two N, it has 1 N at 1.16 Å, and one N atom has moved 2.2 Å towards it. At a charge of +1, it has 1 N at 1.12 Å, and one N atom has moved 2.3 Å towards it.", "At a charge of −3 it or the atoms near it can rearrange, but the best such structure that was found misses being stable by 0.53 eV where it comes nearest: it has 8 Li at 2.05 to 2.17 Å, and 8 Li atoms have moved 0.7 to 0.8 Å towards it.", "From its element at 0 K, whatever else that would form, it costs 1.03 eV less.", "At a charge of 0 the defect can capture a hole from the valence-band top, which frees 2.61 eV. The atoms then move, by 1.4 amu^½ Å in mass-weighted distance, and give 0.92 eV to phonons, so the emission peaks at 1.69 eV. Of that relaxation, 0.35 eV is the correction for the cell's size, mostly for the ions' polarisation beyond it. The motion and its forces are only those within the cell. By the forces that set off that motion, the phonons' mean energy is 137 meV, and so the Huang–Rhys factor is 6.7. That makes the band 0.84 eV wide at half its height in the cold, and 0.84 eV at 300 K. The two states' parabolas cross 0.78 eV up, which is the classical barrier to capture without light. Any error in HSE06's gap passes into these energies. Stiff modes rule the phonons' mean energy, so the Huang–Rhys factor is a lower bound. The hole is taken from its band's edge, though by this method it first traps itself in this crystal, by 0.26 eV, which would lower the zero-phonon line by as much. In our tests in GaN, this method's emission peaks were 0.15 to 0.9 eV too low.", "The size correction reaches 2.9 eV, so the energy at a charge of −3 is less sure. Each charge's spin was chosen at a k-point that splits degenerate levels, and in PBEsol unless another came close there, so a higher one may be the true one. Only its likeliest places were calculated, so a lower one may have been missed. Only the nearest neighbours are listed, so longer bonds may be left out. HSE06 often makes so wide a gap too narrow, by a few tenths of an eV or, in the widest, by over 2 eV, so levels may lie further from one edge or both than is given, and one just inside the true gap may be missed. The edges' error also passes into the formation energies of charged states, and of those with a shallow or localised carrier.", "The remaining notes are on the crystal's structure and ground state.", "Learned potentials relaxed some other structures of this formula and put them higher, and DFT didn't calculate them, so one may still be lower."], "on_the_method": {"known_error": "This sort of defect wasn't checked systematically, but donors' levels deeper than 0.1 eV were 0.4 eV from measured ones on average, and anion vacancies' 0.6 eV; formation energies were 0.5 eV off for Schottky and Frenkel pairs, nearly all in halides, and a like calculation of neutral oxygen vacancies was 0.8 eV off."}}, "run_times": {"this_property": ["Our DFT code, r²SCAN single point (5 atoms, 147 k-points): 4 s on 4 vCPUs (AMD EPYC).", "Our DFT code, HSE06 single point with band energies (5 atoms, 75 k-points, bands at 1 k-point): 4 s on 16 vCPUs (AMD EPYC).", "Our DFT code, r²SCAN single point with band energies (5 atoms, 432 k-points, bands at 4 k-points): 5 s on 4 vCPUs (AMD EPYC).", "Our DFT code, r²SCAN DFPT Γ-point phonons, permittivity and Born charges with their ground state (5 atoms, 147 k-points, further k-points of its own for the field's response): 12 s on 4 vCPUs (AMD EPYC).", "pydefect, finite-size charge corrections, 22 runs: 2 to 4 s each on 4 vCPUs (AMD EPYC), summing to 63 s.", "Its runs, timed or not, include those on the perfect crystal, and any on an element, but not those behind its hull of competing phases."]}}